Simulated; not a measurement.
{"formula": "Ca2BiVO6", "space_group": "Cmc2_1", "property": "band gap under pressure", "method": {"name": "r²SCAN, from cells of slightly less and more volume with the shape and atoms relaxed, at 0 K", "program": "dft", "known_error": "In our tests of r²SCAN on nine mostly stiff crystals without moments, the gap's dE/d ln V was on average 1.0 eV from the measured one and its dE/dP 7 meV per GPa, though a soft crystal's error per GPa can be many times that."}, "notes": ["The slopes leave out spin–orbit coupling, which can change them."], "structure": {"cell": {"a": 8.877, "b": 11.937, "c": 5.545}, "sites": [["Ca", "8b", 0.1965, 0.1064, 0], ["Bi", "4a", 0, 0.4099, 0.0139], ["V", "4a", 0, 0.1836, 0.4523], ["O", "4a", 0, 0.0534, 0.3216], ["O", "4a", 0, 0.1825, 0.7621], ["O", "8b", 0.1525, 0.496, 0.7532], ["O", "8b", 0.1559, 0.2475, 0.3343]], "relaxed_in": "r²SCAN", "starting_structure": "a calculated one from the Materials Project"}, "values": {"gap_slope_with_pressure_meV_per_GPa": -62.9, "gap_slope_with_log_volume_eV": 4.01, "least_direct_gap_slope_with_log_volume_eV": 3.83, "hydrostatic_bulk_modulus_GPa": 63.7}, "ground_state": {"method": "r²SCAN", "program": "dft", "energy_above_hull_meV_per_atom": 0, "band_gap_eV": 3.25, "band_gap_with_spin_orbit_eV": 3.24, "magnetic_order": "none"}, "notes_on_the_results": {"notes": ["With 2% less and more volume (steps of 0.02 in ln V), and the shape and atoms relaxed, the pressure changes by +1.40 and −1.15 GPa, which is a bulk modulus of 63.7 GPa. Each 1% of volume changes a by 0.29%, b by 0.60% and c by 0.10%.", "The r²SCAN gap changes by −83 meV when squeezed and by +77 meV when stretched, so dE/d ln V is 4.01 eV and dE/dP is −62.9 meV per GPa.", "The least direct gap changes by −81 meV when squeezed and by +72 meV when stretched, so its dE/d ln V is 3.83 eV and its dE/dP is −60.1 meV per GPa.", "The remaining notes are on the crystal's structure and ground state.", "Without spin–orbit coupling, a wide gap in r²SCAN of an oxide of Bi is typically within about 10% of the measured edge of absorption."]}, "run_times": {"this_property": ["r²SCAN relaxation in a fixed cell, 6 runs (20 atoms, 175 k-points): from 28 s (4 steps) to 49 s (6 steps) on 16 vCPUs (AMD EPYC), summing to 3.9 min.", "r²SCAN single point with band energies, 3 runs (20 atoms, 36 k-points, bands at 44 k-points): 13 to 23 s each on 16 vCPUs (AMD EPYC), summing to 55 s.", "Together these used 77 vCPU-minutes."]}}